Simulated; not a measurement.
{"formula": "Rb2NbF6", "space_group": "P-3m1", "property": "surface energy and band edges", "of": {"face": "(1 0 -1 0)", "termination": "RbF, with 2 F at 0.89 Å beneath it as cut"}, "method": {"name": "r²SCAN on a slab, with HSE06 for the band edges that are marked so", "program": "dft", "known_error": "Magnets with a gap are untested, and on ten faces of other crystals ionisation energies were on average 0.8 eV too low in r²SCAN and 0.4 eV off in HSE06, and up to 1.7 and 1.1 too low."}, "notes": ["The slab was started in the crystal's magnetic order, and no other was tried at the face.", "The moments are sizes, for each element's outermost atoms, however deep those lie. Each is within a sphere whose radius is about 0.4 of its atom's shortest bond, so a change in that bond at the face changes the value by that alone.", "The cut breaks 28.2 Rb–F (2.89 to 3.10 Å) bonds per nm², for the two new faces together.", "The slab's atoms weren't shaken in DFT, so any distortion that orders the orbitals at the face may have been missed. In our tests with a U on six faces whose ions have a choice of orbitals, shaking lowered two surface energies, by 12 and 23%.", "The slab is bare and stoichiometric. A learned potential (PET-OMat) chose its cut and starting positions, from which r²SCAN relaxed it, with its middle held. A reconstruction may have been missed.", "The remaining notes are on the crystal's structure and ground state.", "r²SCAN can choose the wrong magnetic order, or give one to a crystal that really has none."], "caution": "The crystal's structure or ground state is in some doubt; see the notes after the results.", "values": {"surface_energy_J_per_m2": 0.23, "ionisation_energy_eV": 2.4, "electron_affinity_eV": 1.51, "ionisation_energy_hse06_eV": 3.44, "electron_affinity_hse06_eV": 1.04, "gap_at_face_eV": 0.89, "tensile_surface_stress_averaged_over_directions_N_per_m": -0.1, "outer_atoms_move_out_from_slab_middle_A": {"F": -0.03, "Rb": -0.26}, "moment_within_spheres_of_topmost_atoms_μB": {"Nb": 0.46}, "their_moment_within_spheres_in_the_crystal_μB": {"Nb": 0.48}}, "structure": {"cell": {"a": 6.148, "c": 4.616}, "sites": [["Rb", "2d", "1/3", "2/3", 0.297], ["Nb", "1a", 0, 0, 0], ["F", "6i", 0.1605, 0.8395, 0.7807]], "relaxed_in": "r²SCAN", "starting_structure": "a measured one from the Crystallography Open Database", "slab": {"atoms": 54, "thickness_A": 16.0, "surface_cell": {"a": 6.15, "b": 9.23, "gamma": 90.0}}}, "ground_state": {"method": "r²SCAN", "program": "dft", "energy_above_hull_meV_per_atom": 0, "magnetic_order": "antiferromagnetic"}, "notes_on_the_results": {"notes": ["The remaining notes are on the crystal's structure and ground state.", "Learned potentials relaxed some other structures of this formula and put them higher, and DFT didn't calculate them, so one may still be lower.", "Without a U, the gap in r²SCAN of a compound with moments on an open d shell can be several times too narrow."]}, "run_times": {"this_property": ["The learned potential PET-OMat, first guess at the structure, which DFT may not use (18 atoms): 11 s on 4 vCPUs (AMD EPYC).", "The learned potential PET-OMat, screening and relaxations of candidate slabs, 4 runs: from 1.7 min (at most 96 atoms, 1 face) to 6.3 min (at most 96 atoms, 10 faces) on 16 vCPUs (AMD EPYC), summing to 14 min.", "r²SCAN relaxation in a fixed cell, 6 runs (spin-polarised, cell with vacuum): from 28 s (36 atoms, 16 k-points, 5 steps) to 2.1 min (90 atoms, 8 k-points, 5 steps) on 16 vCPUs (AMD EPYC), summing to 6.1 min.", "r²SCAN single point, 9 runs (spin-polarised): from 16 s (18 atoms, 140 k-points) to 82 s (90 atoms, 10 k-points, cell with vacuum) on 16 vCPUs (AMD EPYC), summing to 6.0 min.", "r²SCAN single point, 3 runs (spin-polarised): from 16 s (18 atoms, 100 k-points) to 52 s (36 atoms, 9 k-points, cell with vacuum) on 4 vCPUs (AMD EPYC), summing to 95 s.", "r²SCAN single point with band energies, 3 runs (spin-polarised, cell with vacuum): from 55 s (54 atoms, 25 k-points, bands at 7 k-points) to 2.7 min (90 atoms, 10 k-points, bands at 14 k-points) on 16 vCPUs (AMD EPYC), summing to 4.7 min.", "r²SCAN single point with band energies, 2 runs (18 atoms, bands at 1 k-point, spin-polarised): 5 s (36 k-points) and 7 s (72 k-points) on 4 vCPUs (AMD EPYC).", "HSE06 single point with band energies (18 atoms, 36 k-points, bands at 3 k-points, spin-polarised): 44 s on 16 vCPUs (AMD EPYC).", "HSE06 single point, 3 runs (spin-polarised, cell with vacuum): from 1.8 min (36 atoms, 9 k-points) to 7.0 min (54 atoms, 6 k-points) on 16 vCPUs (AMD EPYC), summing to 12 min.", "Together these used 12 vCPU-hours.", "These runs were for 3 cuts of its faces together."]}}